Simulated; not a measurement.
{"fragment": "NbBr5", "formula": "NbBr5", "covered_by": "N(CH3)2*, 5 in the cell, or 3.3 a nm²", "face": "NbSi₂(10-12)", "about": "Part of a network of reactions for the thermal atomic layer deposition of NbSi2 on itself. The slab was cut from the crystal at rev-vdW-DF2's lattice (a = 4.810, c = 6.607 Å), and is 7.6 Å thick, with its lowest 52% of atoms held and Si outermost. In rev-vdW-DF2 it had the lowest surface energy, by only 1 to 3%, of 24 endings of 6 low-index faces that aren't polar, each in its smallest cell, at chemical potentials midway between those of the film's equilibria with its two neighbouring solids. In rev-vdW-DF2's tests of this slab with Cl, CO and an adatom, a finer k-mesh than the energies' moved an energy of adsorption by up to 0.006 eV (0.5%), a wider cell (where the site was the same) by 0.01 eV (1.0%), and more held layers by 0.03 eV (2.5%), where the percentages are of those energies' mean size.", "method": "Plane-wave PAW DFT in our DFT code. rev-vdW-DF2 made the structures and vibrations, from starts that learned potentials proposed, and r²SCAN+rVV10, optB88-vdW and RPBE are single points on those structures. optB88-vdW is close kin to rev-vdW-DF2, so their agreement shows little. RPBE has no dispersion, so it binds large fragments too weakly, to the slab and to each other. A star marks what is adsorbed. Energies are electronic, with no zero-point energy unless they say so. PET-MAD ran with D3 dispersion. The slab is Nb27Si60, with its lowest 45 atoms held, in a cell of 1.53 nm² by 30 Å, with a dipole correction. Its k-mesh is 2×2 shifted for structures and 3×3 shifted for energies, which are extrapolated from a Gaussian smearing of 0.2 eV. Each energy had a search for lower electronic states. rev-vdW-DF2's also tested for a magnet, and the other methods have spin only where it found one. In a bond or a structure the slab's atoms are marked (s) and the layer's (l), and z is from the slab's highest atom under the layer alone. Atoms count as bonded within 1.22 times the sum of their covalent radii plus 0.1 Å, and hollows of different stacking aren't told apart. Wavenumbers are with the slab held still, so by the reduced mass the stretch of a bond to one of its atoms is too low, by up to about half where that atom is much the lighter. The layer is held still too, so the stretch of a heavy atom's bond to one of its light atoms can be several times too low. The layer's copies are spectators, and whatever the equation names is added to them. Every structure has that same count, which stay whole on the slab but are arranged anew, and its energy is taken against the layer alone, as its own search arranged it, which needn't be the lowest way. What is added can squeeze the spectators into the rest of a small cell, which can cost more than on a wide face at this coverage. Only a metal atom that is added, bare or in a complex, may bond to spectators, and not if one of its ligands is their like. Any other bond to one counts as another species, and so as another step. Whether such a layer would form, or last at a process's temperature, isn't tested here.", "the_layer_alone_in_rev-vdW-DF2": {"copies_by_their_bonds": {"N to 1 Nb and 1 Si": 3, "N to 1 Si": 2}}, "known_errors": ["Against 9 binding energies of H, O and small molecules on Ru, Rh and Ir, derived from measurements, the mean absolute error was 0.33 eV (29% of the mean size) in rev-vdW-DF2, 0.49 (43%) in r²SCAN+rVV10, 0.33 (29%) in optB88-vdW and 0.29 (25%) in RPBE. In rev-vdW-DF2, all of them were too strong. RPBE's error is mostly that of NH₃ and two alkanes, which it binds too weakly or not at all. In rev-vdW-DF2, 7 differences between them of over 0.2 eV (0.61 on average) were 25% off, and 100% had the right sign. So rev-vdW-DF2 missed our pass mark (0.2 eV and 25%, with differences under 50% off and 85% right in sign). Trends between faces are barely tested. No measured case had a halogen, a precursor or a large ligand, or was on Mo or a compound.", "In all 26 whole reactions that were checked against tabulated enthalpies (of metal halides, carbonyls and RuO₄), all four methods put the way from the gaseous precursor to the film too far uphill, by a mean 1.6 to 1.9 eV a molecule (47% to 57% of the mean size). Their spread doesn't show this error, and how it's shared among the steps is unknown.", "That check is of clean faces. Among spectators only two values were checked, water's binding among O on Ru and CO's barrier to burning among O on Rh (with 0.44 of a layer, against the measured 0.5), and the mean absolute error was 0.18 eV (20% of the mean size) in rev-vdW-DF2, 0.33 (37%) in r²SCAN+rVV10, 0.18 (21%) in optB88-vdW and 0.27 (30%) in RPBE. These are too few for a pass.", "A lower arrangement may exist. A fragment that is no step's reactant has seldom had such a start.", "Of 161 random states and tops on covered faces, a search twice as long from another seed found one lower by over 0.1 eV for 29 (18%), by 1.12 eV at most, and only a higher one for 25. It found one for 1 of the 2 that had none.", "In 14 random cases with no spin in the narrower cells, VASP's r²SCAN+rVV10 gave the saddles' heights over their two ends within 0.008 eV of this program's on average (1.0% of their mean size), and 0.04 eV at worst."], "search": "The learned potential PET-MAD relaxed 56 starts, and then 32 changes to the lowest. The starts brought the free molecule down onto the layer or into a hole in it, or took its poses from the clean face, so a lower form may lie behind a barrier. Some were set aside, as it broke up (6 starts); one of the slab's atoms left its site (2 starts). Another learned potential relaxed the lowest again. DFT relaxed 5 of the proposed structures. The given state is from one that was taken from the path of a step.", "reaction": "NbBr5(g) → NbBr5*", "its_energy_eV": {"clean": {"rev-vdW-DF2": -2.9, "r²SCAN+rVV10": -2.97, "optB88-vdW": -2.74, "RPBE": -1.08}}, "entrance": "PET-MAD pressed the molecule through the layer onto the slab and lifted it off in several ways, and DFT relaxed only the highest point of the lowest one or two, with the height of its centre held and springs that keep its bonds from stretching far, which can raise it. A point whose layer then moved by over 0.8 Å is passed over, so the easiest way in may be lower. It lay 2.5 Å from the slab, and at -0.18 eV against the free molecule in rev-vdW-DF2. So no clear barrier over the gas was seen, but the potential may hide one further in. In rev-vdW-DF2 it takes 0.9 eV/Å to hold it there, so it's on a steep slope, and the top lies elsewhere. The layer moved by up to 0.6 Å in that relaxation, so a point further in may lie higher.", "in_rev-vdW-DF2": {"bonded": "Nb to 1 Nb and 3 Si; Br to 1 Si; Br to 1 Nb; Br to 1 Nb and 1 Si", "bonded_on_the_clean_face": "Nb to 2 Nb and 5 Si; Br to 1 Nb (×2); Br to 1 Si (×2)", "bonds_to_the_slab_Å": {"Nb1–Si(s)": [2.65, 2.68, 2.88], "Nb1–Nb(s)": [3.36], "Br3–Si(s)": [2.58], "Br4–Nb(s)": [2.75], "Br6–Nb(s)": [2.77], "Br6–Si(s)": [2.81]}, "own_bonds_Å": {"Nb1–Br2": 2.61, "Nb1–Br3": 2.66, "Nb1–Br4": 2.96, "Nb1–Br5": 2.6, "Nb1–Br6": 2.81}, "bader_charge_e": -1.14, "bader_charges_e": {"Nb1": 1.41, "Br2": -0.52, "Br3": -0.5, "Br4": -0.51, "Br5": -0.53, "Br6": -0.49}, "work_function_eV": {"the_layer_alone": 3.5, "with_it": 4.57}, "wavenumbers_cm-1": "44 60 61 68 77 83 86 98 103 107 111 130 132 149 151 184 212 231", "to_the_nearest_spectators_Å": ["Br6–H(l) 2.55", "Br2–H(l) 2.64", "Br4–H(l) 2.68"], "structure_Å": "Nb1 0.00 0.00 1.28; Br2 -2.26 -0.58 2.46; Br3 0.02 2.42 2.40; Br4 2.81 0.87 0.99; Br5 1.10 -0.60 3.56; Br6 0.02 -2.81 1.20; Nb(s) 0.69 1.02 -1.85; Si(s) -1.67 -0.17 -0.81; Si(s) 1.29 -1.18 -0.71; Si(s) -0.68 2.44 -0.08; Nb(s) 3.73 -0.17 -1.38; Nb(s) 0.46 -3.76 -1.37; H(l) -0.23 -5.34 1.36; H(l) -2.78 -3.01 1.56; H(l) 3.03 -1.79 1.29"}, "doubts": ["Some of these results are doubtful; see the notes after them."], "notes_on_the_results": {"doubts": ["On PET-MAD 6 of 56 starts of NbBr5* broke up, so it may split where it reaches the slab, as most of those starts put it in a ready hole in the layer. Its state is only the lowest that stayed whole.", "In rev-vdW-DF2 1 of 5 starts of NbBr5* on the clean face didn't stay as they were. The lowest of those became NbBr3* + 2 Br*, 0.40 eV below the given state, which may be short-lived.", "On PET-MAD 44 of 112 starts of NbBr5* on the clean face broke up, so it may split as it lands. Its state is only the lowest that stayed whole."]}, "run_times": ["a search for a fragment's layers with the learned potential PET-MAD (195 atoms): 8,173 s on 16 vCPUs (AMD EPYC).", "anneals by molecular dynamics, and relaxations with a learned potential, and not DFT (132 atoms): 112 s on one shared H100.", "relaxations with a learned potential, and not DFT, 2 runs (132 to 138 atoms): 1 s each on one shared H100.", "rev-vdW-DF2 relaxation of a slab in our DFT code, 10 runs (132 to 138 atoms): 183 to 1,356 s each on 16 vCPUs (AMD EPYC, Intel Xeon).", "rev-vdW-DF2 single point on a slab in our DFT code, with a search for lower electronic states, 5 runs (132 to 138 atoms): 56 to 527 s each on 16 vCPUs (AMD EPYC, Intel Xeon).", "a search for a fragment's poses with the learned potential PET-MAD (93 atoms): 1,424 s on 16 vCPUs (Intel Xeon).", "a search for a fragment's poses among spectators with the learned potential PET-MAD (138 atoms): 1,665 s on 16 vCPUs (Intel Xeon).", "r²SCAN+rVV10 single point on a slab in our DFT code, with a search for lower electronic states, 3 runs (132 to 138 atoms): 257 to 714 s each on 16 vCPUs (AMD EPYC, Intel Xeon).", "optB88-vdW single point on a slab in our DFT code, with a search for lower electronic states, 3 runs (132 to 138 atoms): 60 to 257 s each on 16 vCPUs (AMD EPYC, Intel Xeon).", "RPBE single point on a slab in our DFT code, with a search for lower electronic states, 3 runs (132 to 138 atoms): 36 to 64 s each on 16 vCPUs (AMD EPYC).", "rev-vdW-DF2 force constants of an adsorbate by finite differences in our DFT code (138 atoms): 803 s on 16 vCPUs (AMD EPYC).", "rev-vdW-DF2 relaxation with a molecule's height held in our DFT code, with the learned potential PET-MAD choosing the steps (138 atoms): 605 s on 16 vCPUs (Intel Xeon).", "rev-vdW-DF2 single point on a slab in our DFT code, with a search for lower electronic states (138 atoms): 163 s on 32 vCPUs (AMD EPYC).", "r²SCAN+rVV10 single point on a slab in our DFT code, with a search for lower electronic states (138 atoms): 156 s on 32 vCPUs (AMD EPYC).", "optB88-vdW single point on a slab in our DFT code, with a search for lower electronic states (138 atoms): 116 s on 32 vCPUs (AMD EPYC).", "RPBE single point on a slab in our DFT code, with a search for lower electronic states (138 atoms): 90 s on 32 vCPUs (AMD EPYC)."]}